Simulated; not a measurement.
{"formula": "Sr2Al6O11", "space_group": "Pnnm", "property": "point defect", "of": {"defect": "O vacancy", "site": ["O", "8h", 0.1504, 0.9513, 0.163]}, "method": {"name": "DD-RSH-CAM supercell at one k-point, with the atoms relaxed from where r²SCAN left them after a search in PBEsol, and corrected for its size, with r²SCAN's changes of energy in a larger supercell of 304 atoms", "program": "VASP 6.6.1, with our DFT code for the band gap and the permittivities, and pydefect 0.10.1 for the correction", "known_error": "Seven anion vacancies' levels were 0.2 eV from measured ones on average; those tests had no larger supercell and no relaxation in the hybrid."}, "notes": ["In our tests on nine oxides of Zn, Cd or main-group metals, DD-RSH-CAM's gap was always wider than the measured one, by 0.7 eV on average. So this gap may be too wide, and levels may lie nearer one edge or both than is given.", "The remaining notes are on the crystal's structure and ground state.", "The gap in r²SCAN is typically 20 to 30% too narrow, by our tests."], "caution": "Some of these results are doubtful; see the notes after them.", "values": {"host_band_gap_eV": 8.13, "stable_charges": [2, 1, 0], "further_charges_may_be_stable": true, "transition_levels": [{"charges": "+2/+1", "above_valence_band_eV": 4.89, "below_conduction_band_eV": 3.25}, {"charges": "+1/0", "above_valence_band_eV": 5.26, "below_conduction_band_eV": 2.88}], "capture_of_a_carrier": {"charge_before": 1, "captures": "hole", "zero_phonon_line_eV": 4.89, "relaxation_energy_eV": 2.08, "mean_phonon_energy_meV": 62, "huang_rhys_factor": null, "classical_barrier_to_nonradiative_capture_eV": 0.95, "emission_peak_if_radiative_eV": 2.81, "emission_width_at_300_K_eV": 0.92}}, "structure": {"cell": {"a": 4.883, "b": 21.936, "c": 8.404}, "sites": [["Sr", "4g", 0.0392, 0.1545, 0], ["Sr", "4g", 0.3818, 0.6386, 0], ["Al", "2a", 0, 0, 0], ["Al", "2c", 0, 0.5, 0], ["Al", "4e", 0, 0, 0.3331], ["Al", "8h", 0.0085, 0.4256, 0.321], ["Al", "8h", 0.1191, 0.286, 0.2054], ["O", "4g", 0.062, 0.2966, 0], ["O", "4g", 0.3294, 0.4551, 0], ["O", "4g", 0.3267, 0.0558, 0], ["O", "8h", 0.0033, 0.6537, 0.3187], ["O", "8h", 0.0246, 0.7843, 0.2629], ["O", "8h", 0.1504, 0.9513, 0.163], ["O", "8h", 0.1773, 0.5482, 0.1583]], "relaxed_in": "r²SCAN", "starting_structure": "a measured one from the Crystallography Open Database"}, "ground_state": {"method": "r²SCAN", "program": "our DFT code", "energy_above_hull_meV_per_atom": 0, "magnetic_order": "none"}, "notes_on_the_results": {"notes": ["Charges from +2 to 0 were calculated, in a supercell of 152 atoms whose images lie 9.7 Å apart. There, at one mean-value k-point, away from Γ, VASP relaxed 20 defect structures with PBEsol, and then, with r²SCAN, the best at each charge that the defect held. A relaxation stops, often at its first step in the second functional, once it is predicted to gain under 4 meV more in the first or 8 meV in the second, and that gain is counted. One that runs out of steps may have up to 50 meV left. The size correction (after Kumagai and Oba) uses a static permittivity of 9.9 to 11.2 by axis. Each of three sites of O had its own search through the charges. The numbers here are for the site O6, on which the defect costs least in r²SCAN, to within 0.1 eV, in mid-gap. Of the seven sites that O has, only three were calculated.", "VASP then relaxed the perfect cell and three of the defect's structures in DD-RSH-CAM, on the same lattice. The perfect cell's atoms moved by up to 0.06 Å, which gained 0.30 eV, and the defect's structures were given the same moves beforehand. The valence-band top is the perfect cell's highest level, moved by r²SCAN's step from its k-point to the true top. The gap of 8.13 eV is DD-RSH-CAM's by our DFT code on r²SCAN's structure, plus the 0.03 eV by which relaxing widened it at the cell's k-point. DD-RSH-CAM's share of exact exchange falls from 100% at short range to 35% at long range, which is the inverse of the crystal's electronic permittivity, and is half way between at 0.3 Å.", "With r²SCAN, VASP also relaxed the states that are stable or nearly so in a larger supercell, of 304 atoms whose images lie 12.9 Å apart, and corrected them likewise. That changed their energies by −0.01 eV at +2, 0.00 eV at +1 and +0.01 eV at 0. DD-RSH-CAM wasn't run in that cell, and its energies at those charges are given the same changes.", "As the Fermi level rises through the gap, the defect's charge goes from +2 to +1, then 0. (+2/+1) lies 4.89 eV above the valence-band top and 3.25 eV below the conduction-band bottom. (+1/0) lies 5.26 eV above the valence-band top and 2.88 eV below the conduction-band bottom.", "Counting from the valence-band top, the study from r²SCAN's energies, in HSE06's gap of 5.9 eV, has (+2/+1) at 3.14 eV; (+1/0) at 3.71 eV. That puts (+2/+1) 2.79 eV and (+1/0) 2.23 eV below HSE06's conduction-band bottom.", "At a charge of +2, one O atom nearby moves 1.7 Å, to lie between two empty sites, and then has 4 Al at 1.81 to 2.15 Å. At a charge of +1, with one unpaired electron and 33% of the atoms' spin on one Al, one O atom nearby moves 2.6 Å, into the empty site (so that the vacancy is then on that atom's site), and then has 3 Al at 1.76 to 1.86 Å. At a charge of 0, one O atom nearby moves 2.7 Å, into the empty site (so that the vacancy is then on that atom's site), and then has 3 Al at 1.76 to 1.91 Å.", "The defect's own relaxation in DD-RSH-CAM gained 0.11 eV at +2, 0.07 eV at +1 and 0.04 eV at 0.", "At a charge of +1 the defect can capture a hole from the valence-band top, which frees 4.89 eV. The atoms then move, by 7.5 amu^½ Å in mass-weighted distance, and give 2.08 eV to phonons, so the emission peaks at 2.81 eV. Of that relaxation, 0.26 eV is the correction for the cell's size, mostly for the ions' polarisation beyond it. The motion and its forces are only those within the cell. By the forces that set off that motion, the phonons' mean energy is 62 meV, and so the Huang–Rhys factor is 34. That makes the band 0.84 eV wide at half its height in the cold, and 0.92 eV at 300 K. The two states' parabolas cross 0.95 eV up, which is the classical barrier to capture without light. Any error in DD-RSH-CAM's gap passes into these energies. Stiff modes rule the phonons' mean energy, and far softer ones the atoms' motion, so that Huang–Rhys factor can't be trusted. This hybrid's light wasn't checked against measurement.", "No run was made at a negative charge, since the search stops where PBEsol shows no level of the defect's own for more electrons, so such a state isn't ruled out.", "The levels on the other sites are only for information, and are from r²SCAN's energies in the first supercell, counted from HSE06's valence-band top. On O1 it costs 0.82 eV more in mid-gap, and has (+2/+1) at 2.13 eV; (+1/0) at 2.63 eV. On O7 it costs 0.19 eV more in mid-gap, and has (+1/0) at 3.67 eV, though that isn't settled. On O7 the levels aren't settled, since at a charge of +2 a run didn't finish or didn't settle. Another site is within 0.1 eV of the cheapest somewhere in the gap, and its donor, acceptor and deepest levels may differ from the reported site's by over 0.25 eV, so the real crystal may have both sites' levels. So a lower state on another site may have been missed.", "At a charge of +1 and 0 the vacancy has moved from the site that is named to a neighbouring one, which may be of another kind. Only the nearest neighbours are listed, so longer bonds may be left out. An element's sites are numbered in the order in which the structure lists them."]}, "run_times": {"this_property": ["Our DFT code, r²SCAN DFPT permittivity and Born charges with their ground state (76 atoms, 12 k-points, further k-points of its own for the field's response): 82 s on 16 vCPUs (AMD EPYC).", "Our DFT code, RPA@r²SCAN dielectric matrix at one q-point with its ground state (76 atoms, 2 k-points, 3,755 empty bands, 100 eV screening cutoff): 14 min on 16 vCPUs (Intel Xeon).", "Our DFT code, DD-RSH-CAM single point (76 atoms, 8 k-points): 4.0 min on 32 vCPUs (AMD EPYC).", "Our DFT code, DD-RSH-CAM's screened stand-in single point with band energies (76 atoms, 8 k-points, bands at 4 k-points): 5.6 min on 32 vCPUs (AMD EPYC).", "Our DFT code, r²SCAN single point (76 atoms, 12 k-points): 35 s on 4 vCPUs (Intel Xeon 6975P-C).", "Our DFT code, HSE06 single point with band energies (76 atoms, 8 k-points, bands at 4 k-points): 5.3 min on 32 vCPUs (AMD EPYC).", "Our DFT code, r²SCAN single point with band energies (76 atoms, 24 k-points, bands at 4 k-points): 20 s on 16 vCPUs (AMD EPYC).", "Our DFT code, r²SCAN DFPT Γ-point phonons, permittivity and Born charges with their ground state (76 atoms, 12 k-points, further k-points of its own for the field's response): 8.7 min on 16 vCPUs (AMD EPYC).", "pydefect, finite-size charge corrections, 22 runs: 2 to 5 s each on 4 vCPUs, summing to 72 s.", "Its runs, timed or not, include those on the perfect crystal, and the semilocal search for the defect's structures."]}}